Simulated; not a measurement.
{"formula": "Si2Se", "space_group": "Cmcm", "property": "point defect", "of": {"defect": "F on Se's site"}, "method": {"name": "r²SCAN+rVV10 supercell at one k-point, searched from several starting structures in PBEsol, corrected for its size, and set against HSE06's band edges", "program": "VASP 6.6.1, with our DFT code for the band edges and the permittivity, and pydefect 0.10.1 for the correction", "known_error": "Twenty donors' levels were 0.15 eV from measured ones on average, but the seven deeper than 0.1 eV were 0.4 off and the worst 1.4; formation energies were 0.5 eV off for Schottky and Frenkel pairs, nearly all in halides, and a like calculation of neutral oxygen vacancies was 0.8 eV off; those tests had no host whose gap r²SCAN closes."}, "caution": "Some of these results are doubtful; see the notes after them.", "structure": {"cell": {"a": 3.909, "b": 19.45, "c": 3.606}, "sites": [["Si", "4c", 0, 0.0371, 0.25], ["Si", "4c", 0, 0.6048, 0.25], ["Se", "4c", 0, 0.3201, 0.25]], "relaxed_in": "r²SCAN+rVV10", "starting_structure": "a calculated one from the Alexandria database"}, "values": {"host_band_gap_eV": 0.5, "stable_charges": [0, -1], "transition_levels": [{"charges": "0/-1", "above_valence_band_eV": 0.44, "below_conduction_band_eV": 0.06}], "formation_energy_with_fermi_level_at_valence_band_top_eV": {"0": 1.66, "-1": 2.1}, "formation_energy_with_fermi_level_in_mid_gap_eV": 1.66, "growth_for_these_energies": {"favours_the_defect": "most", "chemical_potentials_from_elements_at_0_K_eV": {"F": -4.25, "Se": -0.76}, "in_equilibrium_with": ["the phases into which the crystal would decompose, in its place", "elemental Si", "solid SiSe₂ (structure by analogy)", "solid SiF₄ from the Materials Project"]}, "unpaired_electrons": {"0": 1, "-1": 0}}, "ground_state": {"method": "r²SCAN+rVV10", "program": "our DFT code", "energy_above_hull_meV_per_atom": 53, "magnetic_order": "none"}, "notes_on_the_results": {"notes": ["Charges from +1 to −1 were calculated, in a supercell of 54 atoms whose images lie 10.8 Å apart. There, at one mean-value k-point, away from Γ, VASP relaxed ten defect structures with PBEsol, and then, with r²SCAN+rVV10, the best at each charge that the defect held. A relaxation stops, often at its first step in the second functional, once it is predicted to gain under 4 meV more in the first or 8 meV in the second, and that gain is counted. One that runs out of steps may have up to 50 meV left. The size correction (after Kumagai and Oba) uses a static permittivity of 7.0 to 10.6 by axis, from our DFT code's perturbation theory with r²SCAN. That functional gives this crystal a direct gap of only 0.07 eV, so the permittivity is a rough one, from a coarse k-mesh that avoids the points of high symmetry.", "Aligned by the mean electrostatic potential, HSE06's valence-band top lies 0.28 eV below r²SCAN+rVV10's, and its conduction-band bottom 0.18 eV above r²SCAN+rVV10's, whose gap is 0.04 eV with the supercell's settings. Since its bands meet or nearly do, r²SCAN+rVV10's edges needn't be the same states as HSE06's, so whatever rests on them is rough. Unless it is said below, a deep level stays put while those edges move, so its depth changes by that edge's shift.", "No positive state was found to be stable in the gap (though the crossing (+1/0) lies only 0.37 eV inside the valence band).", "At a charge of 0, with one unpaired electron and 61% of the atoms' spin on one Si, it has 1 Si at 1.64 Å, where Se had 2 Si at 2.32 Å (of which 1 Si is now 2.87 Å away), and lies 0.8 Å off the site. At a charge of −1, it has 1 Si at 1.63 Å, where Se had 2 Si at 2.32 Å (of which 1 Si is now 2.94 Å away), and lies 1.0 Å off the site.", "At a charge of +1 it or the atoms near it can rearrange, but the best such structure that was found misses being stable by 0.37 eV where it comes nearest: it has 1 Si at 1.64 Å, where Se had 2 Si at 2.32 Å (of which 1 Si is now 2.82 Å away), and lies 0.8 Å off the site.", "These energies put the crystal 53 meV per atom above its competing phases of other formulas, so it is taken as level with them, which narrows the chemical potentials' range or fixes them.", "These numbers aren't settled, and are only for information. With the Fermi level at the valence-band top, the formation energy came out at 2.03 eV at a charge of +1.", "F₂ is taken as no richer than at 1000 K and 1 bar, and all else is at 0 K. No growth is in equilibrium with so unstable a crystal. Its own atoms' chemical potentials are on average 0.05 eV higher than those that are used, and one element's may be many times that, which would shift the formation energies, but not the levels.", "The level (0/−1) lies inside r²SCAN's own conduction band, and would leave the gap if it moved with that edge to HSE06's. The level (0/−1) lies so near the conduction-band bottom that the charge −1 may not be stable. Only the nearest neighbours are listed, so longer bonds may be left out.", "The remaining notes are on the crystal's structure and ground state.", "The ground state's bands, in r²SCAN+rVV10, touch or overlap only slightly, and that functional can close a real gap."]}, "run_times": {"this_property": ["Our DFT code, r²SCAN single point, 2 runs (6 atoms): 5 s (80 k-points) and 9 s (640 k-points) on 4 vCPUs (AMD EPYC).", "Our DFT code, r²SCAN single point with band energies (6 atoms, 320 k-points, bands at 288 k-points): 5 s on 16 vCPUs (AMD EPYC).", "Our DFT code, r²SCAN single point with band energies (6 atoms, 320 k-points, bands at 4 k-points): 6 s on 4 vCPUs (AMD EPYC).", "Our DFT code, HSE06 single point with band energies, 2 runs (6 atoms, 100 k-points): 16 s (bands at 1 k-point) and 37 s (bands at 4 k-points) on 16 vCPUs (AMD EPYC).", "Our DFT code, r²SCAN single point with band energies (6 atoms, 160 k-points, bands at 4 k-points): 11 s on 4 vCPUs (Intel Xeon Platinum 8124M).", "Our DFT code, r²SCAN DFPT permittivity and Born charges with their ground state (6 atoms, 60 k-points): 2.5 min on 4 vCPUs (Intel Xeon 6975P-C).", "Our DFT code, r²SCAN DFPT Γ-point phonons with their ground state (6 atoms, 60 k-points): 5.3 min on 4 vCPUs (Intel Xeon Platinum 8488C).", "pydefect, finite-size charge corrections, 9 runs: 2 to 4 s each on 4 vCPUs (Intel Xeon), summing to 28 s.", "Its runs, timed or not, include those on the perfect crystal, and any on an element, but not those behind its hull of competing phases."]}}